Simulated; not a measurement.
{"formula": "NaCeSn2Br8", "space_group": "P2/m", "property": "magnetic ordering temperature, exchange couplings and magnons", "method": {"name": "r²SCAN+U (U = 1 eV on Ce) fit to collinear orders' energies, with a classical Monte Carlo", "program": "The DFT code and UppASD 6.0.2", "known_error": "Our tests had too few crystals with such spins to give its error."}, "notes": ["These values belong to the calculated collinear order, which may well not be the real one, and another order would have others.", "The couplings are from the energies of collinear orders, with the relaxed crystal held. 12 runs were made, in cells of up to 24 atoms. The k-meshes have 12 points.", "The Curie–Weiss temperature is much rougher than an ordering temperature, and can have the wrong sign where couplings compete.", "With the same couplings, quantum spins S would have mean-field and Curie–Weiss temperatures (S + 1)/S times as large as these classical ones.", "With a U the couplings and magnons may still be too strong. Classical spins order too low, which can hide that in the temperature.", "The remaining notes are on the crystal's structure and ground state.", "In our tests on UO₂, CeO₂ and CeF₃, the gap in r²SCAN+U was about 1 to 3 eV too narrow (against the measured gaps in Chen and Kaltsoyannis, J. Phys. Chem. C 126, 11426, 2022; Lukens et al., Chemical Science, 2023; and Itoh et al., Journal of Luminescence, 2009).", "r²SCAN+U can choose the wrong magnetic order, or give one to a crystal that really has none."], "caution": "Some of these results are doubtful; see the notes after them.", "structure": {"cell": {"a": 6.77, "b": 8.775, "c": 7.144, "beta": 91.1}, "sites": [["Na", "1a", 0, 0, 0], ["Ce", "1b", 0, 0.5, 0], ["Sn", "2l", 0.5, 0.2395, 0.5], ["Br", "2m", 0.2645, 0, 0.6528], ["Br", "2n", 0.2407, 0.5, 0.665], ["Br", "4o", 0.2423, 0.2511, 0.1541]], "relaxed_in": "r²SCAN+U (U = 1 eV on Ce)", "starting_structure": "a calculated one from the Alexandria database"}, "values": {"curie_temperature_K": null}, "ground_state": {"method": "r²SCAN+U", "program": "dft", "energy_above_hull_meV_per_atom": 35, "magnetic_order": "ferromagnetic", "kind_of_order_is_decided_in_this_method": false}, "notes_on_the_results": {"notes": ["The fit is too poor for any of the figures below to be given as a value. Such a misfit comes from couplings of more than two spins, from orbitals that are filled differently in different orders, or from longer couplings than could be fitted.", "They are fitted to E = −Σ J e·e over pairs of unit vectors, so a positive J favours parallel spins. There are 3 couplings, out to 8.8 Å, which take in those of longer bonds. Of the couplings, 2 are too small to tell from none, and taken as none. The fit misses the energies by 0.02 meV per spin, where those energies span 0.06 meV per spin. The spins are Ce 1.0 μB, by the orders' net moments. Spin–orbit coupling is left out, and the functional describes the f moments of Ce badly, so what follows may be far from the truth.", "The chief couplings in meV, each with the first atom's number of such neighbours: Ce–Ce −0.02 (2 at 6.77 Å).", "All of one atom's couplings add up to: Ce −0.03 meV.", "Cooled in UppASD, the model ends in a spiral or canted state, 0.03 meV per spin below this order. In that state the Ce–Ce pairs at 6.77 Å that are parallel in this order have a mean cosine of −1.00.", "In a classical Monte Carlo (UppASD) it is disordered even at a twenty-fifth of the 0.13 K of mean field, so no ordering temperature or magnons are given. Its couplings of over a twentieth of the strongest join the spins only into chains. The Curie–Weiss temperature is −0.13 K for these classical spins.", "The remaining notes are on the crystal's structure and ground state.", "The magnetic order is undecided, since the lowest states are too close to rank with confidence."]}, "run_times": {"this_property": ["r²SCAN+U single point, 12 runs (24 atoms, 12 k-points, spin-polarised): 19 to 50 s each on 16 vCPUs, summing to 6.5 min.", "UppASD, classical Heisenberg Monte Carlo temperature scan with the model's ground state (1 spin and 1 coupling per cell, supercells of some thousands of spins): 15 s on 16 vCPUs (AMD EPYC).", "Together these used 1.8 vCPU-hours."]}}